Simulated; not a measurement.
{"formula": "SiC", "space_group": "F-43m", "property": "point defect", "of": {"defect": "interstitial Zn"}, "method": {"name": "DD-RSH-CAM supercell at one k-point, with the atoms relaxed from where r²SCAN left them after a search in PBEsol, and corrected for its size, with r²SCAN's changes of energy in a larger supercell of 144 atoms", "program": "VASP 6.6.1, with our DFT code for the band gap and the permittivities, and pydefect 0.10.1 for the correction", "known_error": "This sort of defect wasn't checked systematically, but donors' levels deeper than 0.1 eV were 0.4 eV from measured ones on average, and anion vacancies' 0.2 eV; those tests had no larger supercell and no relaxation in the hybrid. This method failed a later check on impurities of many sorts, though it would have passed without the cases in Ge. It missed 6 of 24 measured levels, and we allowed at most a fifth. With each missed one put at a band edge, it was off by 19% of the gap on average, and a guess of mid-gap by 28%. That leaves out 82 more, which it hadn't settled or hadn't been run for. Of the 17 in hosts other than Ge it missed 3, and was off by 14%, against that guess's 25%."}, "notes": ["Charges from +2 to 0 were calculated, in a supercell of 72 atoms whose images lie 9.7 Å apart. There, at one mean-value k-point, away from Γ, VASP relaxed nine defect structures with PBEsol, and then, with r²SCAN, the best at each charge that the defect held. A relaxation stops, often at its first step in the second functional, once it is predicted to gain under 4 meV more in the first or 8 meV in the second, and that gain is counted. One that runs out of steps may have up to 50 meV left. The size correction (after Kumagai and Oba) uses a static permittivity of 9.8.", "Only its likeliest places were calculated, so a lower one may have been missed. Only the nearest neighbours are listed, so longer bonds may be left out.", "A shallow level's depth isn't the hybrid's own, since the model takes its mass and permittivity from the study in r²SCAN.", "The remaining notes are on the crystal's structure and ground state.", "The gap in r²SCAN is typically 20 to 30% too narrow, by our tests."], "caution": "Some of these results are doubtful; see the notes after them.", "values": {"host_band_gap_eV": 2.46, "stable_charges": [2, 1, 0], "further_charges_may_be_stable": true, "transition_levels": [{"charges": "+2/+1", "above_valence_band_eV": 2.29, "below_conduction_band_eV": 0.17, "kind": "shallow donor"}, {"charges": "+1/0", "above_valence_band_eV": 2.41, "below_conduction_band_eV": 0.04, "kind": "shallow donor"}]}, "structure": {"cell": {"a": 4.356}, "sites": [["Si", "4a", 0, 0, 0], ["C", "4c", 0.25, 0.25, 0.25]], "relaxed_in": "r²SCAN", "starting_structure": "a measured one from the Crystallography Open Database"}, "ground_state": {"method": "r²SCAN", "program": "our DFT code", "energy_above_hull_meV_per_atom": 0, "magnetic_order": "none"}, "notes_on_the_results": {"notes": ["VASP then relaxed the perfect cell and four of the defect's structures in DD-RSH-CAM, on the same lattice. The perfect cell's atoms hardly moved. The valence-band top is the perfect cell's highest level, moved by r²SCAN's step from its k-point to the true top, and the gap of 2.5 eV is DD-RSH-CAM's by our DFT code. DD-RSH-CAM's share of exact exchange falls from 100% at short range to 15% at long range, which is the inverse of the crystal's electronic permittivity, and is half way between at 0.3 Å.", "With r²SCAN, VASP also relaxed the states that are stable or nearly so in a larger supercell, of 144 atoms whose images lie 12.7 Å apart, and corrected them likewise. That changed their energies by −0.09 eV at +2. DD-RSH-CAM wasn't run in that cell, and its energies at those charges are given the same changes.", "As the Fermi level rises through the gap, the defect's charge goes from +2 to +1, then 0. (+2/+1) is shallow: no deeper state of its electron was found, and a hydrogen-like model with a calculated band mass of 0.29 free-electron masses binds it by roughly 0.17 eV. (+1/0) is shallow: no deeper state of its electron was found, and a hydrogen-like model with a calculated band mass of 0.29 free-electron masses binds it by roughly 0.042 eV. No negative state was found to be stable in the gap.", "Counting from the valence-band top, the study from r²SCAN's energies, in HSE06's gap of 2.2 eV, has (+2/+1) shallow, about 0.17 eV from the conduction-band bottom by a hydrogen-like model; (+1/0) shallow, about 0.042 eV from the conduction-band bottom by a hydrogen-like model.", "At a charge of +2, it has 4 C at 1.95 Å and 6 Si at 2.34 Å.", "The defect's own relaxation in DD-RSH-CAM gained 0.00 eV at +2, 0.02 eV at +1 and 0.02 eV at 0.", "No run was made at a negative charge, since the search stops where PBEsol shows no level of the defect's own for more electrons, so such a state isn't ruled out.", "These further numbers aren't settled. Another state at a charge of +1 isn't counted, since some of the charge is in a band. If it is counted, then by DD-RSH-CAM's own states, at +2, +1 and 0, (+2/+1) lies 0.12 eV below the conduction-band bottom. The energy of so spread an electron depends on the cell. At its one k-point, the perfect crystal's lowest empty level lies 0.79 eV above the conduction-band bottom, and the electron gains up to 0.31 eV by exchange with itself.", "The functionals r²SCAN, HSE06 and DD-RSH-CAM agree that this defect can turn positive (a donor level), and that it is stable at a charge of +2, +1 and 0. A level counts here however deep it is, and needn't dope the crystal. Further charges may be stable in each. Of the levels that can be compared, (+2/+1) differs most: r²SCAN, HSE06 and DD-RSH-CAM make it shallow by the same hydrogen-like model, and differ by 1% of the gap. These results aren't independent: each hybrid starts from r²SCAN's structures and spins and tries no other charge, and r²SCAN takes HSE06's band edges.", "Across a series of dopants between the atoms in this crystal, r²SCAN, HSE06 and DD-RSH-CAM agree on the trend of the levels that all three give as values. Among 9 dopants, 35 pairs of those levels have the same charges and lie at least 5% of the gap apart in some functional, and all three put 35 of these pairs in the same order. That leaves out any level that one of them doesn't settle, on which they may agree less. On whether a dopant can turn positive, negative, both or neither anywhere in the gap, they agree for 9 of the 9 whose stable charges all three give."]}, "run_times": {"this_property": ["Our DFT code, r²SCAN DFPT permittivity and Born charges with their ground state (2 atoms, 432 k-points, further k-points of its own for the field's response): 5 s on 4 vCPUs (Intel Xeon Platinum 8488C).", "Our DFT code, RPA@r²SCAN dielectric matrix at one q-point with its ground state (2 atoms, 16 k-points, 186 empty bands, 150 eV screening cutoff): 2 s on 4 vCPUs (Intel Xeon).", "Our DFT code, DD-RSH-CAM single point (2 atoms, 432 k-points): 3 s on 16 vCPUs (AMD EPYC).", "Our DFT code, DD-RSH-CAM's screened stand-in single point with band energies (2 atoms, 432 k-points, bands at 1 k-point): 5 s on 16 vCPUs (AMD EPYC).", "Our DFT code, r²SCAN single point (2 atoms, 432 k-points): 3 s on 4 vCPUs (AMD EPYC).", "Our DFT code, HSE06 single point with band energies (2 atoms, 432 k-points, bands at 1 k-point): 4 s on 16 vCPUs (AMD EPYC).", "Our DFT code, r²SCAN single point with band energies (2 atoms, 10×10×10 k-mesh, bands at 4 k-points): 3 s on 4 vCPUs (AMD EPYC).", "Our DFT code, r²SCAN DFPT Γ-point phonons, permittivity and Born charges with their ground state (2 atoms, 432 k-points, further k-points of its own for the field's response): 5 s on 4 vCPUs (AMD EPYC).", "pydefect, finite-size charge corrections, 12 runs: 2 to 3 s each on 4 vCPUs, summing to 25 s.", "Its runs, timed or not, include those on the perfect crystal, and the semilocal search for the defect's structures."]}}